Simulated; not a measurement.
{"formula": "Sr6ZrO8", "space_group": "Fm-3m", "property": "point defect", "of": {"defect": "Sr on Zr's site"}, "method": {"name": "r²SCAN supercell at one k-point, searched from several starting structures in PBEsol, corrected for its size, and set against HSE06's band edges", "program": "VASP 6.6.1, with our DFT code for the band edges and the permittivity, and pydefect 0.10.1 for the correction", "known_error": "This sort of defect wasn't checked systematically, but donors' levels deeper than 0.1 eV were 0.4 eV from measured ones on average, and anion vacancies' 0.6 eV, and localised holes were up to 0.8 eV too deep; formation energies were 0.5 eV off for Schottky and Frenkel pairs, nearly all in halides, and a like calculation of neutral oxygen vacancies was 0.8 eV off."}, "notes": ["Each charge's spin was chosen at a k-point that splits degenerate levels, and in PBEsol unless another came close there, so a higher one may be the true one. Only the nearest neighbours are listed, so longer bonds may be left out. HSE06 often makes so wide a gap too narrow, by a few tenths of an eV or, in the widest, by over 2 eV, so levels may lie further from one edge or both than is given, and one just inside the true gap may be missed. The edges' error also passes into the formation energies of charged states, and of those with a shallow or localised carrier.", "The remaining notes are on the crystal's structure and ground state.", "The gap in r²SCAN is typically 20 to 30% too narrow, by our tests."], "caution": "Some of these results are doubtful; see the notes after them.", "values": {"host_band_gap_eV": 5.3, "stable_charges": null, "transition_levels": [{"charges": "0/-1", "above_valence_band_eV": null, "below_conduction_band_eV": null}, {"charges": "-1/-2", "above_valence_band_eV": 1.81, "below_conduction_band_eV": 3.49, "kind": "hole localised at the defect"}], "formation_energy_with_fermi_level_at_valence_band_top_eV": {"0": null, "-1": 4.3, "-2": 6.1}, "formation_energy_with_fermi_level_in_mid_gap_eV": 0.8, "growth_for_these_energies": {"favours_the_defect": "most", "chemical_potentials_from_elements_at_0_K_eV": {"Sr": -4.85, "Zr": -9.81}, "in_equilibrium_with": ["the phases into which the crystal would decompose, in its place", "O₂ gas at 1000 K and 1 bar", "solid SrO from the Materials Project", "solid SrZrO₃ from the Materials Project"]}, "opposite_growth": {"chemical_potentials_from_elements_at_0_K_eV": {"Sr": 0.0, "Zr": -0.11}, "in_equilibrium_with": ["the phases into which the crystal would decompose, in its place", "elemental Sr", "solid SrO from the Materials Project", "solid SrZrO₃ from the Materials Project"], "adds_to_formation_energy_eV": 4.85}, "unpaired_electrons": {"0": 2, "-1": 1, "-2": 0}, "capture_of_a_carrier": {"charge_before": -1, "captures": "electron", "zero_phonon_line_eV": 3.49, "relaxation_energy_eV": 0.8, "mean_phonon_energy_meV": 39, "huang_rhys_factor": 20.7, "classical_barrier_to_nonradiative_capture_eV": 2.25, "emission_peak_if_radiative_eV": 2.69, "emission_width_at_300_K_eV": 0.52}}, "structure": {"cell": {"a": 10.145}, "sites": [["Sr", "24d", 0, 0.25, 0.25], ["Zr", "4a", 0, 0, 0], ["O", "8c", 0.25, 0.25, 0.25], ["O", "24e", 0.211, 0, 0]], "relaxed_in": "r²SCAN", "starting_structure": "a calculated one from the Alexandria database"}, "ground_state": {"method": "r²SCAN", "program": "our DFT code", "energy_above_hull_meV_per_atom": 19, "magnetic_order": "none"}, "notes_on_the_results": {"notes": ["Charges from +2 to −2 were calculated, in a supercell of 60 atoms whose images lie 10.1 Å apart. There, at one mean-value k-point, away from Γ, VASP relaxed 18 defect structures with PBEsol, and then, with r²SCAN, the best at each charge that the defect held. A relaxation stops, often at its first step in the second functional, once it is predicted to gain under 4 meV more in the first or 8 meV in the second, and that gain is counted. One that runs out of steps may have up to 50 meV left. The size correction (after Kumagai and Oba) uses a static permittivity of 13.7.", "Aligned by the mean electrostatic potential, HSE06's valence-band top lies 0.74 eV below r²SCAN's, and its conduction-band bottom 0.24 eV above r²SCAN's, whose gap is 4.32 eV with the supercell's settings. Unless it is said below, a deep level stays put while those edges move, so its depth changes by that edge's shift.", "The level (0/−1) isn't settled, since if the localised hole comes out too deep, it comes out too near the valence band. At the level (−1/−2) the hole is localised on a single O (one with 5 Sr neighbours). Its energy is taken from the orbital that it empties, in the distorted cell with that orbital filled, since r²SCAN would spread it out, and moves with the valence-band top from r²SCAN to HSE06.", "At a charge of −2, it has 6 O at 2.48 Å, where Zr had 6 O at 2.14 Å. At a charge of 0, with two unpaired electrons and 86% of the atoms' spin on six O, it has 6 O at 2.42 Å, where Zr had 6 O at 2.14 Å. At a charge of +1, with one unpaired electron and 93% of the atoms' spin on six O, it has 6 O at 2.38 Å, where Zr had 6 O at 2.14 Å. At a charge of −1 the defect has the localised hole. 76% of its orbital is on one O, with 12% on another O, 4.9 Å away. The first O's 5 bonds to Sr, of 2.48 to 2.53 Å, lengthen by between 0.01 and 0.12 Å.", "These energies put the crystal 19 meV per atom above its competing phases of other formulas, which is within the functional's error, so it is taken as level with them, which narrows the chemical potentials' range or fixes them.", "At a charge of −1 the defect can capture an electron from the conduction-band bottom, which frees 3.49 eV. The atoms then move, by 2.6 amu^½ Å in mass-weighted distance, and give 0.80 eV to phonons, so the emission peaks at 2.69 eV. Of that relaxation, 0.36 eV is the correction for the cell's size, mostly for the ions' polarisation beyond it. The motion and its forces are only those within the cell. By the forces that set off that motion, the phonons' mean energy is 39 meV, and so the Huang–Rhys factor is 21. That makes the band 0.42 eV wide at half its height in the cold, and 0.52 eV at 300 K. The two states' parabolas cross 2.2 eV up, which is the classical barrier to capture without light. Any error in HSE06's gap passes into these energies. Stiff modes rule the phonons' mean energy, so the Huang–Rhys factor is a lower bound. In our tests in GaN, this method's emission peaks were 0.15 to 0.9 eV too low.", "This method gives each carrier all of its band edge's move from r²SCAN to HSE06, or none of it, though a carrier may really take a part. Carriers that several atoms near the defect share are given none, which may leave the calculated state too low at a charge of +1 and 0. So the energy at a charge of +1 or 0 turns on that, and isn't settled. That leaves the list of stable charges and the levels (+1/0) and (0/−1) unsettled.", "At a charge of +1, but for the move of the valence-band top to HSE06's, holes are bound hardly more deeply than in the perfect crystal, if at all, and may lie on the host. So that charge isn't counted. By this method a hole also traps itself in the perfect crystal, by 0.62 eV, so no more than the rest of its depth binds it to the defect. Whether a charge more positive than 0 is stable isn't known, since that turns on an energy that this method can't give.", "These numbers aren't settled, and are only for information. The charges that came out stable are +1, 0, −1 and −2. With the Fermi level at the valence-band top, the formation energy came out at 2.52 eV at a charge of +1 and 3.33 eV at 0. Counted from the valence-band top, the runs put the level (+1/0) at 0.81 eV and the level (0/−1) at 0.96 eV.", "O₂ is taken as no richer than at 1000 K and 1 bar, and all else is at 0 K. With the Fermi level less than 2.25 eV below the conduction-band bottom its energy is below zero, so it would form until it had pushed the Fermi level back."]}, "run_times": {"this_property": ["Our DFT code, r²SCAN single point (15 atoms, 4×4×4 k-mesh): 7 s on 4 vCPUs (Intel Xeon 6975P-C).", "Our DFT code, HSE06 single point with band energies (15 atoms, 3×3×3 k-mesh, bands at 1 k-point): 19 s on 16 vCPUs (AMD EPYC).", "Our DFT code, r²SCAN single point with band energies (15 atoms, 4×4×4 k-mesh, bands at 4 k-points): 6 s on 4 vCPUs (Intel Xeon).", "Our DFT code, r²SCAN DFPT Γ-point phonons, permittivity and Born charges with their ground state (15 atoms, 4×4×4 k-mesh, further k-points of its own for the field's response): 73 s on 4 vCPUs (AMD EPYC 9R45).", "pydefect, finite-size charge corrections, 23 runs: 2 to 3 s each on 4 vCPUs, summing to 47 s.", "Its runs, timed or not, include those on the perfect crystal, and any on an element, but not those behind its hull of competing phases."]}}